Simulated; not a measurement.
{"series": "surface segregation, as the strain changes (dopant: N; crystal: Si; face: (001)-2×1; cover: none)", "what_changes": "the strain", "about": "These values are gathered from the members' own records, and the series may have further members that aren't given here. A pair of members is compared in the methods that have both. The methods disagree on it if two put it in opposite orders, each by more than any stated margin, and it's otherwise too close to tell if one is within that margin. Signs are counted likewise. A percentage is null where the mean size is within the margin. Agreement between methods doesn't show that they're right.", "quantities": [{"quantity": "the segregation energy from a deep layer to the lowest site in the outermost layer of the atoms that it replaces, with any cover left in place, in eV", "methods_and_checks": ["Plane-wave PAW DFT on slabs in the DFT code, with no zero-point terms. The structures were relaxed with r²SCAN+rVV10, and any other method is a single point on those. This sort of step missed our check against measurements. Against 6 measured segregation enthalpies on Si(001) and Ge(001), r²SCAN+rVV10 was off by 0.29 eV on average (53% of their mean size), and too low in 4. On the same structures the error was 0.30 eV (53%) in HSE06-D3(BJ), 0.26 eV (47%) in rev-vdW-DF2, 0.28 eV (51%) in RPBE. Of 9 differences over 0.3 eV between those cases, r²SCAN+rVV10 had the right sign in 8, and was off by 0.39 eV (72%) on average. The references are all one laboratory's, from growth that may not have reached equilibrium, and no compound was checked. RPBE has no dispersion term, so can put a state that dispersion binds, as it does a large adsorbed molecule, far too high. The methods' agreement is therefore also counted without it. "], "members": [{"member": "strained by −3.0% in its plane", "note": "Its own record lists a doubt.", "r²SCAN+rVV10": -2.2, "HSE06-D3(BJ)": -2.12, "rev-vdW-DF2": -1.94, "RPBE": -1.91}, {"member": "strained by −1.5% in its plane", "note": "Its own record lists a doubt.", "r²SCAN+rVV10": -2.33, "HSE06-D3(BJ)": -2.22, "rev-vdW-DF2": -2.08, "RPBE": -2.06}, {"member": "none", "note": "Its own record lists a doubt.", "r²SCAN+rVV10": -2.42, "HSE06-D3(BJ)": -2.29, "rev-vdW-DF2": -2.18, "RPBE": -2.17}, {"member": "strained by +1.5% in its plane", "note": "Its own record lists a doubt.", "r²SCAN+rVV10": -2.49, "HSE06-D3(BJ)": -2.34, "rev-vdW-DF2": -2.25, "RPBE": -2.24}, {"member": "strained by +3.0% in its plane", "note": "Its own record lists a doubt. In one of its states a bare dimer is flat, and the methods disagree on what that costs.", "r²SCAN+rVV10": -2.46, "HSE06-D3(BJ)": -2.31, "rev-vdW-DF2": -2.29, "RPBE": -2.31}], "agreement": {"margin": 0.03, "all methods but RPBE": {"on_each_member's_sign": {"agree": 5, "disagree": 0}, "on_each_pair's_order": {"agree": 8, "disagree": 0, "too_close_to_tell": 2}}, "all methods": {"on_each_member's_sign": {"agree": 5, "disagree": 0}, "on_each_pair's_order": {"agree": 8, "disagree": 0, "too_close_to_tell": 2}}, "HSE06-D3(BJ) against r²SCAN+rVV10": {"on_each_member's_sign": {"agree": 5, "disagree": 0}, "on_each_pair's_order": {"agree": 8, "disagree": 0, "too_close_to_tell": 2}, "mean_difference": 0.124, "mean_absolute_difference_as_percent_of_the_mean_size": 5.2, "mean_absolute_difference_in_changes_between_members_as_percent_of_their_mean_size": 25.4}, "rev-vdW-DF2 against r²SCAN+rVV10": {"on_each_member's_sign": {"agree": 5, "disagree": 0}, "on_each_pair's_order": {"agree": 9, "disagree": 0, "too_close_to_tell": 1}, "mean_difference": 0.232, "mean_absolute_difference_as_percent_of_the_mean_size": 9.7, "mean_absolute_difference_in_changes_between_members_as_percent_of_their_mean_size": 26.8}, "RPBE against r²SCAN+rVV10": {"on_each_member's_sign": {"agree": 5, "disagree": 0}, "on_each_pair's_order": {"agree": 9, "disagree": 0, "too_close_to_tell": 1}, "mean_difference": 0.242, "mean_absolute_difference_as_percent_of_the_mean_size": 10.2, "mean_absolute_difference_in_changes_between_members_as_percent_of_their_mean_size": 42.3}}}, {"quantity": "the segregation energy from a deep layer to the lowest site in the second outermost layer of the atoms that it replaces, with any cover left in place, in eV", "methods_and_checks": ["Plane-wave PAW DFT on slabs in the DFT code, with no zero-point terms. The structures were relaxed with r²SCAN+rVV10, and any other method is a single point on those. This sort of step missed our check against measurements. Against 6 measured segregation enthalpies on Si(001) and Ge(001), r²SCAN+rVV10 was off by 0.29 eV on average (53% of their mean size), and too low in 4. On the same structures the error was 0.30 eV (53%) in HSE06-D3(BJ), 0.26 eV (47%) in rev-vdW-DF2, 0.28 eV (51%) in RPBE. Of 9 differences over 0.3 eV between those cases, r²SCAN+rVV10 had the right sign in 8, and was off by 0.39 eV (72%) on average. The references are all one laboratory's, from growth that may not have reached equilibrium, and no compound was checked. RPBE has no dispersion term, so can put a state that dispersion binds, as it does a large adsorbed molecule, far too high. The methods' agreement is therefore also counted without it. "], "members": [{"member": "strained by −3.0% in its plane", "note": "Its own record lists a doubt.", "r²SCAN+rVV10": -0.94, "HSE06-D3(BJ)": -0.86, "rev-vdW-DF2": -0.92, "RPBE": -0.88}, {"member": "strained by −1.5% in its plane", "note": "Its own record lists a doubt.", "r²SCAN+rVV10": -0.97, "HSE06-D3(BJ)": -0.87, "rev-vdW-DF2": -0.95, "RPBE": -0.93}, {"member": "none", "note": "Its own record lists a doubt.", "r²SCAN+rVV10": -0.99, "HSE06-D3(BJ)": -0.88, "rev-vdW-DF2": -0.99, "RPBE": -0.99}, {"member": "strained by +1.5% in its plane", "note": "Its own record lists a doubt.", "r²SCAN+rVV10": -1.0, "HSE06-D3(BJ)": -0.89, "rev-vdW-DF2": -1.01, "RPBE": -1.02}, {"member": "strained by +3.0% in its plane", "note": "Its own record lists a doubt. In one of its states a bare dimer is flat, and the methods disagree on what that costs.", "r²SCAN+rVV10": -1.19, "HSE06-D3(BJ)": -1.24, "rev-vdW-DF2": -1.24, "RPBE": -1.33}], "agreement": {"margin": 0.03, "all methods but RPBE": {"on_each_member's_sign": {"agree": 5, "disagree": 0}, "on_each_pair's_order": {"agree": 4, "disagree": 0, "too_close_to_tell": 6}}, "all methods": {"on_each_member's_sign": {"agree": 5, "disagree": 0}, "on_each_pair's_order": {"agree": 4, "disagree": 0, "too_close_to_tell": 6}}, "HSE06-D3(BJ) against r²SCAN+rVV10": {"on_each_member's_sign": {"agree": 5, "disagree": 0}, "on_each_pair's_order": {"agree": 4, "disagree": 0, "too_close_to_tell": 6}, "mean_difference": 0.07, "mean_absolute_difference_as_percent_of_the_mean_size": 8.8, "mean_absolute_difference_in_changes_between_members_as_percent_of_their_mean_size": 66.0}, "rev-vdW-DF2 against r²SCAN+rVV10": {"on_each_member's_sign": {"agree": 5, "disagree": 0}, "on_each_pair's_order": {"agree": 6, "disagree": 0, "too_close_to_tell": 4}, "mean_difference": -0.004, "mean_absolute_difference_as_percent_of_the_mean_size": 2.0, "mean_absolute_difference_in_changes_between_members_as_percent_of_their_mean_size": 32.1}, "RPBE against r²SCAN+rVV10": {"on_each_member's_sign": {"agree": 5, "disagree": 0}, "on_each_pair's_order": {"agree": 6, "disagree": 0, "too_close_to_tell": 4}, "mean_difference": -0.012, "mean_absolute_difference_as_percent_of_the_mean_size": 5.1, "mean_absolute_difference_in_changes_between_members_as_percent_of_their_mean_size": 86.8}}}]}